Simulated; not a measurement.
{"formula": "Sr2CeRhO6", "space_group": "P2_1/c", "property": "Bader charges", "method": {"name": "r²SCAN, with Bader's analysis of the density", "program": "our DFT code", "known_error": "In our tests on over 100 crystals, our DFT code's and VASP's mean charges of an element differed by 0.01 e in the median, and by about 0.3 e at most, in perchlorates, where our DFT code's match a calculation with all the electrons."}, "notes": ["A Bader charge is not an oxidation state: in a salt it's usually smaller, and in an alloy it also counts how the atoms share the space.", "Our own script averages the atoms' charges, and gives any maximum of the density on a bond between two like atoms of a non-metal or metalloid to those atoms.", "The remaining notes are on the crystal's structure and ground state.", "r²SCAN leaves the 4f electron of trivalent Ce at the Fermi level, which can make an insulator a metal. A partly filled 4f shell has several states in r²SCAN, and a calculation can end in one that is up to 0.1 eV per atom above the lowest.", "r²SCAN can choose the wrong magnetic order, or give one to a crystal that really has none."], "caution": "The crystal's structure or ground state is in some doubt; see the notes after the results.", "structure": {"cell": {"a": 5.834, "b": 5.85, "c": 10.016, "beta": 125.11}, "sites": [["Sr", "4e", 0.2625, 0.0343, 0.7518], ["Ce", "2a", 0, 0, 0], ["Rh", "2d", 0.5, 0, 0.5], ["O", "4e", 0.1896, 0.0168, 0.2661], ["O", "4e", 0.2693, 0.7095, 0.0413], ["O", "4e", 0.3409, 0.2314, 0.0415]], "relaxed_in": "r²SCAN", "starting_structure": "a calculated one from the Alexandria database"}, "values": {"mean_charges_e": {"Sr": 1.62, "Ce": 2.26, "Rh": 1.66, "O": -1.19}, "mean_basin_volumes_Å3": {"Sr": 16.6, "Ce": 15.0, "Rh": 10.8, "O": 13.5}}, "ground_state": {"method": "r²SCAN", "program": "our DFT code", "energy_above_hull_meV_per_atom": 25, "magnetic_order": "ferromagnetic"}, "notes_on_the_results": {"notes": ["The remaining notes are on the crystal's structure and ground state.", "Without a U, the gap in r²SCAN of a compound with moments on an open d shell can be several times too narrow.", "The ground state leaves out spin–orbit coupling, which is strong on Rh, and can change or remove the moments, and with them the order and any gap."]}, "run_times": {"this_property": ["Our DFT code, r²SCAN single point with Bader charges (20 atoms, 336 k-points, spin-polarised): 99 s on 16 vCPUs (Intel Xeon)."]}}